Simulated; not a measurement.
{"formula": "Y2MnAl3", "space_group": "P6_3/mmc", "property": "magnetic moments under pressure", "method": {"name": "r²SCAN, from cells of slightly less and more volume with the shape and atoms relaxed, at 0 K", "program": "dft", "known_error": "In our tests of r²SCAN on three strongly magnetic metals, the net moment's fall with pressure was within 12% of the measured one in two of them, but three times too small in YFe₂, and in 29 crystals whose d ln m/d ln V was 1 or more, another meta-GGA found no magnetic order in half, and typically differed by a factor of two in the rest."}, "notes": ["The remaining notes are on the crystal's structure and ground state.", "r²SCAN can give a metal moments that are too large, or that the real one lacks, and can choose the wrong order."], "values": {"log_moment_slope_with_log_volume": 0.61, "hydrostatic_bulk_modulus_GPa": 79.0}, "structure": {"cell": {"a": 5.611, "c": 8.861}, "sites": [["Y", "4f", "1/3", "2/3", 0.061], ["Mn", "2a", 0, 0, 0], ["Al", "6h", 0.8323, 0.6646, 0.25]], "relaxed_in": "r²SCAN", "starting_structure": "a calculated one from the Alexandria database"}, "ground_state": {"method": "r²SCAN", "program": "dft", "energy_above_hull_meV_per_atom": 0, "magnetic_order": "ferromagnetic"}, "notes_on_the_results": {"notes": ["With 2% less and more volume (steps of 0.02 in ln V), and the shape and atoms relaxed, in the same magnetic order, the pressure changes by +1.64 and −1.52 GPa, which is a bulk modulus of 79.0 GPa. Each 1% of volume changes a by 0.33% and c by 0.33%.", "The integral of the spin density's size, which is 0.84 μB per atom, changes by −1.23% when squeezed and by +1.20% when stretched, so d ln m/d ln V is 0.61. The net moment changes by −0.051 and +0.051 μB per formula unit."]}, "run_times": {"this_property": ["r²SCAN relaxation in a fixed cell, 5 runs (12 atoms, 486 k-points, spin-polarised): from 9 s (1 step) to 18 s (3 steps) on 16 vCPUs, summing to 60 s."]}}